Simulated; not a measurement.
{"formula": "MgSiO3", "space_group": "C2/c", "property": "core-level binding energy in X-ray photoemission", "of": {"line": "Mg 2p3/2"}, "method": {"name": "HSE06 without the valence electrons' spin–orbit coupling, with a core electron taken out of one atom in a supercell of 60 atoms, and the valence electrons relaxed (ΔSCF)", "program": "dft", "known_error": "In our tests without moments, this calculation in HSE06 missed 25 measured lines of B to Ti by 0.45 eV on average, mostly on the low side."}, "notes": ["The hole leaves the supercell charged. The DFT code adds 0.87 eV for its periodic images, with the electrons' permittivity of 2.8 that it gives in r²SCAN.", "Counted from the valence band's top, an energy tells as much of that top as of the atom's charge, and a spectrum that is counted from the Fermi level would lie higher.", "The sites of Mg are numbered as the structure lists them, and a value without a site is the mean over its atoms.", "The energies are the calculation's own, with no measured line to set their scale. In the supercell, the DFT code's search for a lower state of the electrons was off. Satellites, vibrations and surfaces are left out.", "The remaining notes are on the crystal's structure and ground state.", "A real form can lie above another if it is made at high pressure or temperature. DFT can also misrank two forms, as r²SCAN puts rutile above anatase, and hcp Co above bcc.", "The gap in r²SCAN is typically 20 to 30% too narrow, by our tests."], "structure": {"cell": {"a": 9.39, "b": 8.818, "c": 4.993, "beta": 102.45}, "sites": [["Mg", "4e", 0, 0.0958, 0.25], ["Mg", "4e", 0, 0.7286, 0.25], ["Si", "8f", 0.2017, 0.4095, 0.2853], ["O", "8f", 0.1211, 0.2656, 0.1322], ["O", "8f", 0.1218, 0.0916, 0.6408], ["O", "8f", 0.1469, 0.4419, 0.5785]], "relaxed_in": "r²SCAN", "starting_structure": "a calculated one from the Materials Project"}, "values": {"binding_energy_from_the_valence_band_top_eV": 47.17, "binding_energy_from_the_valence_band_top_by_site_eV": {"Mg1": 46.85, "Mg2": 47.49}, "counted_from": "the valence band's top"}, "ground_state": {"method": "r²SCAN", "program": "dft", "energy_above_hull_meV_per_atom": 9, "magnetic_order": "none"}, "notes_on_the_results": {"notes": ["The same calculation in plain r²SCAN gives a mean of 49.34 eV. Part of that difference is the core's own, and alike in all of the element's crystals.", "The remaining notes are on the crystal's structure and ground state.", "The crystal lies 9 meV per atom above another structure of this formula, a measured one (COD 1548551) in space group P2_1/c."]}, "run_times": {"this_property": ["HSE06 single point (20 atoms, 27 k-points): 9 s on 16 vCPUs (AMD EPYC).", "r²SCAN DFPT permittivity and Born charges with their ground state (20 atoms, 48 k-points, further k-points of its own for the field's response): 8 s on 16 vCPUs (AMD EPYC).", "pydefect, image-charge correction: 2 s on 4 vCPUs (AMD EPYC).", "HSE06 ΔSCF core-level binding energy from a ground state and a spin-polarised core-hole run, 2 runs (60 atoms, 9 k-points): 7.6 to 8.2 min each on 16 vCPUs (AMD EPYC).", "r²SCAN single point (20 atoms, 27 k-points): 7 s on 4 vCPUs (AMD EPYC).", "r²SCAN ΔSCF core-level binding energy from a ground state and a spin-polarised core-hole run, 2 runs (60 atoms, 9 k-points): 23 to 34 s each on 16 vCPUs (AMD EPYC).", "Together these used 4.5 vCPU-hours."]}}